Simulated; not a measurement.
{"formula": "Mg2TaNi3Bi3", "space_group": "Cc", "property": "electric field gradients and quadrupole couplings", "method": {"name": "r²SCAN", "program": "our DFT code", "known_error": "In our tests on 74 crystals, 83 quadrupole couplings of various elements lay typically 10% from the measured ones, and within 25% four times in five, though small ones can be far off."}, "notes": ["The gradients are for atoms at rest. Vzz is the tensor's principal value of largest size. A coupling is the size of eQVzz/h, for the isotope's tabulated quadrupole moment Q (Stone, IAEA, INDC(NDS)-0833, 2021, and for Bi arXiv:2503.19488). A site's number counts its element's sites in the structure's order. The gradients are calculated with harder PAW data than usual, which can change the gradients at elements other than Bi by about a tenth.", "Spin–orbit coupling is left out, which can move the gradients at and beside Ta and Bi. In our tests it moved some heavy elements' by next to nothing, and Bi's in Bi₂Se₃ by over half.", "The remaining notes are on the crystal's structure and ground state.", "Without spin–orbit coupling, the gap in r²SCAN of a compound of Pb, Bi or Po can be far wider than the real one, as it is in PbTe and Bi₂Te₃."], "caution": "Some of these results are doubtful; see the notes after them.", "values": {"sites": {"Mg1": {"Vzz_1e21_V_per_m2": 0.42, "asymmetry": 0.09, "isotope": "25Mg", "quadrupole_coupling_size_MHz": 2.0, "highest_NQR_line_MHz": 0.6}, "Mg2": {"Vzz_1e21_V_per_m2": 0.3, "asymmetry": 0.26, "isotope": "25Mg", "quadrupole_coupling_size_MHz": 1.46, "highest_NQR_line_MHz": 0.432}, "Ta": {"Vzz_1e21_V_per_m2": -3.05, "asymmetry": 0.6, "isotope": "181Ta", "quadrupole_coupling_size_MHz": 234, "highest_NQR_line_MHz": 48.3}, "Ni1": {"Vzz_1e21_V_per_m2": 5.74, "asymmetry": 0.16, "isotope": "61Ni", "quadrupole_coupling_size_MHz": 22.5, "highest_NQR_line_MHz": 11.3}, "Ni2": {"Vzz_1e21_V_per_m2": 5.7, "asymmetry": 0.2, "isotope": "61Ni", "quadrupole_coupling_size_MHz": 22.3, "highest_NQR_line_MHz": 11.2}, "Ni3": {"Vzz_1e21_V_per_m2": 4.26, "asymmetry": 0.63, "isotope": "61Ni", "quadrupole_coupling_size_MHz": 16.7, "highest_NQR_line_MHz": 8.88}, "Bi1": {"Vzz_1e21_V_per_m2": 8.6, "asymmetry": 0.58, "Vzz_axis": "at 40° to its shortest bond (to Ni)", "isotope": "209Bi", "quadrupole_coupling_size_MHz": 87.8, "highest_NQR_line_MHz": 14.2}, "Bi2": {"Vzz_1e21_V_per_m2": -7.25, "asymmetry": 0.75, "Vzz_axis": "at 33° to its shortest bond (to Ni)", "isotope": "209Bi", "quadrupole_coupling_size_MHz": 74.0, "highest_NQR_line_MHz": 11.7}, "Bi3": {"Vzz_1e21_V_per_m2": 9.96, "asymmetry": 0.1, "Vzz_axis": "at 19° to its shortest bond (to Ni)", "isotope": "209Bi", "quadrupole_coupling_size_MHz": 102, "highest_NQR_line_MHz": 16.9}}}, "structure": {"cell": {"a": 7.55, "b": 13.057, "c": 7.527, "beta": 109.44}, "sites": [["Mg", "4a", 0, 0.0835, 0], ["Mg", "4a", 0.0088, 0.2519, 0.5007], ["Ta", "4a", 0.0096, 0.4179, 0.0068], ["Ni", "4a", 0.3593, 0.4164, 0.1212], ["Ni", "4a", 0.3896, 0.2378, 0.621], ["Ni", "4a", 0.3951, 0.0735, 0.142], ["Bi", "4a", 0.2473, 0.0837, 0.7575], ["Bi", "4a", 0.2588, 0.246, 0.2505], ["Bi", "4a", 0.2628, 0.4115, 0.7505]], "relaxed_in": "r²SCAN", "starting_structure": "a calculated one from the Open Quantum Materials Database"}, "ground_state": {"method": "r²SCAN", "program": "our DFT code", "energy_above_hull_meV_per_atom": 95, "magnetic_order": "none"}, "notes_on_the_results": {"notes": ["By Löwdin's projections, Bi1's p orbital along the axis of Vzz holds 1.35 electrons, and the two across it 1.37 each on average; Bi2's p orbital along the axis of Vzz holds 1.31 electrons, and the two across it 1.38 each on average; Bi3's p orbital along the axis of Vzz holds 1.33 electrons, and the two across it 1.37 each on average. These counts move charge from anions to cations, so they compare only between sites with like neighbours, and to about 0.03 electron. In our tests an imbalance of under 0.2 electron followed the gradient poorly.", "The gradient at Ni1, Ni2 and Ni3 is less sure than the known error says. In our repeats of gradients over 0.3 × 10²¹ V/m² that passed our other checks, our DFT code's and VASP's sizes differed by over a quarter at 17 of 48 sites of Ni and 12 of 44 of Ir, against 4% of all others.", "The remaining notes are on the crystal's structure and ground state.", "The ground state's band edges weren't searched for again with spin–orbit coupling, so its gap with that may be too wide."]}, "run_times": {"this_property": ["Our DFT code, r²SCAN single point with electric field gradients (18 atoms, 5×5×5 k-mesh, 800 eV cutoff): 85 s on 16 vCPUs (AMD EPYC).", "Our DFT code, r²SCAN single point (18 atoms, 5×5×5 k-mesh): 50 s on 16 vCPUs (Intel Xeon).", "Together these used 36 vCPU-minutes."]}}